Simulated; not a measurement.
{"formula": "Ca4BiSbS", "space_group": "Cmcm", "property": "band gap", "method": {"name": "HSE06, without phonons or spin–orbit coupling, but for the values that name the coupling", "program": "dft", "known_error": "In our tests on 56 compounds of Tl, Pb or Bi, HSE06 without spin–orbit coupling missed the measured gap by 0.5 eV on average, and was usually too wide."}, "notes": ["The change that spin–orbit coupling makes to the gap is from HSE06 made self-consistent with it.", "In our tests on 16 gaps under 4 eV, HSE06 with the coupling was 0.2 eV narrower than measured on average, and it can be 1 eV narrower in an ionic crystal.", "Coordinates of k are in the reciprocal axes of the conventional cell."], "structure": {"cell": {"a": 7.269, "b": 16.442, "c": 7.266}, "sites": [["Ca", "4c", 0, 0.0736, 0.25], ["Ca", "4c", 0, 0.4229, 0.25], ["Ca", "8d", 0.25, 0.25, 0], ["Bi", "4c", 0, 0.6135, 0.25], ["Sb", "4c", 0, 0.8842, 0.25], ["S", "4c", 0, 0.2486, 0.25]], "relaxed_in": "r²SCAN+rVV10", "starting_structure": "a calculated one from the Alexandria database"}, "values": {"band_gap_eV": 1.38, "gap_type": "indirect", "valence_top_at": "Γ", "conduction_bottom_at": "zone-boundary point k = (0, 1, 0)", "least_direct_gap_eV": 1.5, "least_direct_gap_at": "Γ", "band_gap_with_spin_orbit_eV": 1.04, "least_direct_gap_with_spin_orbit_eV": 1.17}, "ground_state": {"method": "r²SCAN+rVV10", "program": "dft", "energy_above_hull_meV_per_atom": 81, "band_gap_eV": 1.1, "band_gap_with_spin_orbit_eV": 0.8, "magnetic_order": "none"}, "run_times": {"this_property": ["HSE06 single point with band energies, 2 runs (14 atoms, bands at 1 k-point): 15 s (15 k-points) and 24 s (36 k-points) on 16 vCPUs (AMD EPYC).", "HSE06+SOC single point with band energies (14 atoms, 15 k-points, bands at 1 k-point): 56 s on 32 vCPUs (AMD EPYC).", "Together these used 40 vCPU-minutes."]}}